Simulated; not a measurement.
{"material": "amorphous Al₄₆Pb₂₃Ge₁₆Zr₁₅ oxide", "family": "optical oxide films and glasses", "design": {"base": "Al", "second": "Zr", "second_percent": 15, "third": "Pb", "third_percent": 23, "fourth": "Ge", "fourth_percent": 16}, "nominal_atomic_percent": {"Al": 18.11, "Ge": 6.3, "O": 60.63, "Pb": 9.06, "Zr": 5.91}, "method": "One cell of this glass, which learned potentials quenched from the melt and DFT then relaxed. One cell's values scatter about the glass's. Springs kept the hot anions from pairing. So fast a quench leaves more disorder than a real glass has, and the composition may really crystallise or unmix. VASP then calculated the cells in r²SCAN+rVV10 at one k-point, without spin. A learned potential proposes how the ions follow a strain or a field, and directions in which it slides are pinned. That can leave one cell's modulus a fifth too high. The moduli are Voigt's averages, an upper bound. Neighbours are counted within 1.32 times the cation's usual distance to its three nearest anions, and their means are over the cations. The mean bond length averages each kind of bond's median. The formation energy is from the elements' crystals and molecules, with no correction. The electrons' responses are plain r²SCAN's. The spectrum is of independent electrons on a finer mesh, with the empty bands raised by HSE06's shift. Tauc's line is fitted where α is 30,000 to 200,000 per cm, and no gap is given where it ends well below the cells' lowest transitions. The index is at 633 nm, from ε∞ in a finite field, with that spectrum's dispersion.", "check_against_measurements": {"summary": "Against measurements on dense films and bulk glasses of oxides and oxynitrides, this method's mean error, and its root-mean-square error in a change, were: density 1% low and 5% (45 cases); Young's modulus 18% low and 21% (29 cases); index 1% high and 3% (34 cases); dielectric constant κ 3% low and 37% (76 cases); Tauc gap 13% low and 23% (31 cases, and 1 with no value). Over amorphous materials of all sorts, they were 1% high and 2% for 50 bond lengths, and 1% high and 13% for 53 coordination numbers. No formation energy or thermal conductivity was compared.", "properties": {"density": {"bar": "met", "least_change_taken_as_resolved": "12%"}, "Young's modulus": {"bar": "missed, with an error in a change of 21% (23% among films), against a bar of 11% and 64% for predicting no change", "least_change_taken_as_resolved": "26%"}, "refractive index": {"bar": "missed, with an error in a change of 4.1% among films, against a bar of 3.5% and 19% for predicting no change", "least_change_taken_as_resolved": "7%"}, "dielectric constant κ": {"bar": "missed, with an error in a change of 37% (45% among films), against a bar of 15% and 90% for predicting no change", "least_change_taken_as_resolved": "57%"}, "Tauc gap": {"bar": "missed, with an error in a change of 23%, against a bar of 9% and 39% for predicting no change", "least_change_taken_as_resolved": "26%"}, "mean bond length": {"bar": "missed, with an error in a change of 2.7% among films, against a bar of 2% and 22% for predicting no change", "least_change_taken_as_resolved": "4%"}, "mean coordination number": {"bar": "missed, with an error in a change of 13% (15% among films), against a bar of 10% and 69% for predicting no change", "least_change_taken_as_resolved": "17%"}}}, "atoms_in_the_cell": {"Al": 18, "Ge": 6, "O": 60, "Pb": 9, "Zr": 6}, "density_g_per_cm3": 5.228, "youngs_modulus_gpa": 81.158, "mean_coordination": 4.821, "mean_bond_length_angstrom": 2.036, "formation_energy_ev_per_atom": -2.687, "bulk_modulus_gpa": 64.453, "shear_modulus_gpa": 31.453, "failures": [], "structure_from_the_learned_potential": {"cubic_cell_side_angstrom": 11.117, "positions_angstrom": {"Al": [[11.098, 2.361, 2.228], [1.985, 4.632, 1.798], [10.444, 7.798, 3.762], [2.126, 7.725, 2.426], [8.163, 4.905, 3.267], [5.279, 7.324, 7.098], [7.109, 2.877, 7.02], [3.522, 4.976, 5.825], [5.521, 4.542, 8.392], [0.751, 4.087, 7.42], [10.967, 0.031, 4.072], [4.252, 3.024, 10.931], [9.943, 9.161, 6.13], [0.869, 8.781, 8.868], [4.089, 7.993, 4.48], [4.896, 8.673, 1.431], [5.152, 2.852, 4.593], [0.12, 4.134, 10.649]], "Ge": [[0.395, 1.51, 6.568], [10.186, 6.237, 8.881], [9.01, 0.247, 7.978], [5.777, 0.891, 1.939], [3.853, 9.731, 8.363], [7.385, 7.915, 2.858]], "O": [[4.244, 10.109, 10.024], [1.726, 4.771, 5.968], [8.553, 10.034, 6.842], [0.169, 6.246, 4.146], [9.795, 5.204, 10.281], [8.698, 6.968, 8.31], [4.714, 9.454, 5.173], [2.754, 6.069, 2.394], [4.97, 7.736, 3.004], [3.038, 8.749, 1.325], [7.504, 0.81, 2.235], [6.781, 7.382, 6.221], [10.79, 9.427, 4.503], [0.389, 7.864, 2.135], [10.771, 3.091, 6.222], [2.405, 8.228, 4.113], [4.402, 4.424, 4.419], [9.496, 7.587, 5.479], [5.335, 9.014, 7.678], [0.28, 0.666, 2.515], [0.021, 8.981, 7.355], [10.695, 2.784, 0.557], [0.76, 9.89, 10.205], [0.751, 5.292, 0.72], [7.04, 6.256, 3.377], [7.145, 4.607, 7.461], [3.112, 3.673, 0.914], [5.08, 4.341, 10.112], [9.277, 7.948, 10.942], [8.266, 1.733, 7.547], [6.815, 8.648, 1.383], [2.58, 8.544, 8.33], [1.108, 3.595, 2.954], [0.911, 4.139, 9.142], [1.672, 2.398, 7.408], [4.08, 1.97, 5.67], [6.796, 2.951, 5.295], [9.074, 5.178, 1.764], [1.068, 0.637, 5.241], [10.73, 0.546, 7.77], [3.594, 0.07, 7.453], [10.528, 5.424, 7.318], [9.507, 0.668, 4.765], [5.076, 7.33, 0.2], [4.038, 4.258, 7.343], [7.462, 9.105, 4.104], [9.137, 7.676, 2.595], [4.96, 1.756, 3.217], [6.721, 0.434, 5.109], [8.615, 10.821, 9.567], [4.039, 6.774, 5.875], [5.577, 1.958, 0.516], [5.276, 6.338, 8.497], [5.738, 2.56, 8.09], [9.836, 2.916, 3.373], [8.98, 4.932, 4.849], [3.731, 1.868, 9.711], [0.412, 7.173, 9.442], [4.918, 10.529, 1.66], [7.3, 3.458, 2.792]], "Pb": [[3.414, 0.183, 4.447], [5.933, 0.702, 9.689], [3.559, 6.309, 10.122], [8.23, 3.298, 0.684], [1.344, 7.288, 6.064], [2.507, 10.757, 0.371], [9.938, 10.165, 0.229], [7.062, 8.084, 10.144], [5.029, 5.449, 2.252]], "Zr": [[3.668, 2.111, 7.679], [7.998, 1.686, 4.033], [10.979, 4.317, 4.508], [8.348, 6.158, 6.46], [6.645, 9.751, 5.723], [10.216, 6.662, 0.969]]}}, "structure_relaxed_by_dft": {"cubic_cell_side_angstrom": 11.089, "positions_angstrom": {"Al": [[11.063, 2.35, 2.213], [1.98, 4.616, 1.798], [10.409, 7.784, 3.741], [2.112, 7.715, 2.404], [8.134, 4.879, 3.263], [5.26, 7.309, 7.081], [7.1, 2.873, 7.016], [3.512, 4.964, 5.803], [5.506, 4.532, 8.383], [0.753, 4.072, 7.393], [10.949, 0.029, 4.07], [4.25, 3.006, 10.915], [9.906, 9.136, 6.107], [0.862, 8.773, 8.851], [4.079, 7.976, 4.463], [4.884, 8.659, 1.408], [5.155, 2.853, 4.576], [0.115, 4.115, 10.613]], "Ge": [[0.365, 1.491, 6.539], [10.162, 6.228, 8.853], [8.988, 0.237, 7.981], [5.792, 0.884, 1.941], [3.849, 9.713, 8.353], [7.343, 7.9, 2.851]], "O": [[4.239, 10.076, 10.021], [1.721, 4.753, 5.938], [8.524, 9.996, 6.842], [0.165, 6.234, 4.117], [9.763, 5.181, 10.244], [8.673, 6.96, 8.271], [4.692, 9.427, 5.181], [2.747, 6.063, 2.371], [4.98, 7.739, 2.994], [3.031, 8.739, 1.311], [7.523, 0.793, 2.249], [6.752, 7.369, 6.189], [10.751, 9.406, 4.485], [0.379, 7.855, 2.113], [10.728, 3.084, 6.204], [2.397, 8.216, 4.088], [4.397, 4.419, 4.4], [9.467, 7.566, 5.448], [5.339, 8.996, 7.675], [0.27, 0.653, 2.504], [0.01, 8.954, 7.334], [10.665, 2.76, 0.541], [0.753, 9.883, 10.186], [0.74, 5.265, 0.724], [7.022, 6.235, 3.389], [7.127, 4.604, 7.451], [3.108, 3.647, 0.928], [5.066, 4.33, 10.101], [9.27, 7.917, 10.885], [8.262, 1.735, 7.543], [6.798, 8.635, 1.359], [2.568, 8.527, 8.3], [1.105, 3.576, 2.947], [0.925, 4.143, 9.114], [1.654, 2.385, 7.382], [4.077, 1.981, 5.657], [6.793, 2.954, 5.291], [9.031, 5.153, 1.755], [1.092, 0.615, 5.233], [10.712, 0.54, 7.786], [3.593, 0.074, 7.431], [10.507, 5.409, 7.289], [9.534, 0.701, 4.836], [5.05, 7.289, 0.204], [4.021, 4.26, 7.33], [7.442, 9.1, 4.093], [9.102, 7.656, 2.575], [4.967, 1.745, 3.216], [6.719, 0.443, 5.118], [8.578, 10.787, 9.573], [4.027, 6.759, 5.852], [5.592, 1.963, 0.521], [5.258, 6.328, 8.481], [5.726, 2.565, 8.08], [9.802, 2.906, 3.351], [8.964, 4.905, 4.835], [3.725, 1.848, 9.699], [0.429, 7.157, 9.41], [4.915, 10.508, 1.641], [7.262, 3.433, 2.798]], "Pb": [[3.406, 0.186, 4.425], [5.931, 0.691, 9.667], [3.527, 6.289, 10.091], [8.192, 3.279, 0.67], [1.342, 7.285, 6.056], [2.497, 10.768, 0.379], [9.908, 10.129, 0.273], [7.044, 8.067, 10.079], [5.029, 5.441, 2.212]], "Zr": [[3.648, 2.11, 7.662], [7.999, 1.687, 4.043], [10.964, 4.312, 4.499], [8.315, 6.141, 6.424], [6.623, 9.725, 5.726], [10.18, 6.64, 0.967]]}}, "run_times": ["melt and quench on the learned potential PET-MAD-S 1.6, 6 runs (99 to 102 atoms): 3,964 to 5,429 s each on 4 vCPUs (AMD EPYC, Intel Xeon).", "r²SCAN+rVV10 relaxation in VASP, 6 runs (99 to 102 atoms): 470 to 1,671 s each on 16 vCPUs (AMD EPYC, Intel Xeon).", "r²SCAN response to a field in VASP, 4 runs (99 to 102 atoms): 1,391 to 2,349 s each on 16 vCPUs (AMD EPYC, Intel Xeon).", "r²SCAN response to a field in VASP (again, by damped steps, as the Born charges had missed their sum rule), 4 runs (99 to 102 atoms): 1,720 to 3,791 s each on 16 vCPUs (AMD EPYC).", "r²SCAN+rVV10 force constants in VASP, 4 runs (99 to 102 atoms): 624 to 956 s each on 16 vCPUs (AMD EPYC).", "r²SCAN+rVV10 elastic constants in VASP, 5 runs (99 to 102 atoms): 1,424 to 1,555 s each on 16 vCPUs (AMD EPYC, Intel Xeon).", "HSE06 levels in VASP, 4 runs (99 to 102 atoms): 136 to 349 s each on 16 vCPUs (AMD EPYC).", "r²SCAN optical spectrum in VASP, 4 runs (99 to 102 atoms): 481 to 931 s each on 16 vCPUs (AMD EPYC, Intel Xeon).", "r²SCAN+rVV10 elastic constants in VASP, with no result: 1,684 s on 16 vCPUs (AMD EPYC)."]}